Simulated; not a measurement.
{"formula": "La3MgCu3", "space_group": "Cmcm", "property": "Bader charges", "method": {"name": "r²SCAN, with Bader's analysis of the density", "program": "our DFT code", "known_error": "In our tests on over 100 crystals, our DFT code's and VASP's mean charges of an element differed by 0.01 e in the median, and by about 0.3 e at most, in perchlorates, where our DFT code's match a calculation with all the electrons."}, "notes": ["Sites are numbered by element in the order of the structure's list, and are given only where an element's atoms differ by 0.05 e or more.", "A Bader charge is not an oxidation state: in a salt it's usually smaller, and in an alloy it also counts how the atoms share the space.", "Our own script averages the atoms' charges, and gives any maximum of the density on a bond between two like atoms of a non-metal or metalloid to those atoms.", "Electrons between the atoms, as in an electride, count as an atom's unless the density has a maximum there."], "values": {"mean_charges_e": {"La": 1.05, "Mg": 0.88, "Cu": -1.35}, "charges_of_unlike_sites_e": {"Cu1": -1.08, "Cu2": -1.48}, "mean_basin_volumes_Å3": {"La": 26.4, "Mg": 13.4, "Cu": 25.5}}, "structure": {"cell": {"a": 4.664, "b": 10.118, "c": 14.338}, "sites": [["La", "4c", 0, 0.0266, 0.25], ["La", "8f", 0, 0.3089, 0.1046], ["Mg", "4a", 0, 0, 0], ["Cu", "4c", 0, 0.7289, 0.25], ["Cu", "8f", 0, 0.3961, 0.5996]], "relaxed_in": "r²SCAN", "starting_structure": "a calculated one from the Alexandria database"}, "ground_state": {"method": "r²SCAN", "program": "our DFT code", "energy_above_hull_meV_per_atom": 36, "magnetic_order": "none"}, "run_times": {"this_property": ["Our DFT code, r²SCAN single point with Bader charges (14 atoms, 288 k-points): 19 s on 16 vCPUs (AMD EPYC)."]}}